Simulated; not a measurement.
{"formula": "TiRh6Al", "space_group": "P4/mmm", "property": "orbital make-up of the electronic states", "method": {"name": "r²SCAN, with Löwdin's projections of the states", "program": "our DFT code", "known_error": "In our tests on 61 crystals, our DFT code and VASP agreed within 0.05 eV on a centre and 1 point on a share nine times in ten, but another choice of orbitals often changes a share by 10 to 60% of itself, and typically moves a centre by 0.1 eV, or by 0.3 for an early metal's d and 0.7 for a metal's p."}, "notes": ["Our DFT code projects the states on free atoms' orbitals, made orthogonal by Löwdin's method, and our own script averages over energy, so counts and shares are approximate.", "A shell's centre is the mean energy of the middle 80% of its filled states, over all its element's atoms, and its marks are the means around their 10% and 90% points. Its count includes its share of the bonds, so a formally empty shell has one too.", "Energies are from the Fermi level, and states are counted down to −12 eV, or −17 for Ti 3d and Al 3p. A shell may have gaps between its marks, so its centre is a mean and needn't be a level. Weight in a distant band can pull a mark far out, and the centre too.", "Densities of states are of both spins, and are converged to about 5%, except beside narrow peaks and in dips. Those at the Fermi level are averaged over about 0.1 eV, so beside a steep edge they take in its tail.", "The rest of the states lies in shells that aren't named, such as most elements' outer s, or in no orbital, as between the atoms. Most metals' empty p shells aren't projected on, so their neighbours' counts and shares take in part of that weight."], "values": {"filled_shells": {"Ti 3d": {"electrons_per_atom": 2.7, "centre_eV": -2.32, "lower_mark_eV": -4.8, "upper_mark_eV": -0.4}, "Rh 4d": {"electrons_per_atom": 8.2, "centre_eV": -2.77, "lower_mark_eV": -4.9, "upper_mark_eV": -0.7}, "Al 3p": {"electrons_per_atom": 2.1, "centre_eV": -3.93, "lower_mark_eV": -5.8, "upper_mark_eV": -1.1}}, "states_at_the_fermi_level_per_eV_per_atom": 0.8, "mean_states_per_eV_per_atom_in_ranges_from_the_fermi_level": {"−1.5 to 0 eV": 1.34, "−0.3 to 0 eV": 0.94, "0 to 0.3 eV": 0.64, "0 to 1.5 eV": 0.59}, "shares_at_the_fermi_level_percent": {"Rh 4d": 75, "Ti 3d": 9, "Al 3p": 2, "the rest": 14}, "states_at_the_fermi_level_per_eV_per_atom_of_its_element": {"Ti 3d": 0.6, "Rh 4d": 0.8, "Al 3p": 0.11}}, "structure": {"cell": {"a": 5.388, "c": 3.805}, "sites": [["Ti", "1a", 0, 0, 0], ["Rh", "2f", 0, 0.5, 0], ["Rh", "4k", 0.2522, 0.2522, 0.5], ["Al", "1c", 0.5, 0.5, 0]], "relaxed_in": "r²SCAN", "starting_structure": "a calculated one from the Alexandria database"}, "ground_state": {"method": "r²SCAN", "program": "our DFT code", "energy_above_hull_meV_per_atom": 42, "magnetic_order": "none"}, "notes_on_the_results": {"notes": ["Within 1.5 eV of the Fermi level the density of states, per eV and atom and averaged over about 0.1 eV, is highest (1.78) at −0.85 eV. It stays above half of that from −2.12 to −0.12 eV, which reaches beyond those 1.5 eV. Within 1.5 eV of the Fermi level it is lowest (0.22) at the upper end of that range."]}, "run_times": {"this_property": ["Our DFT code, r²SCAN single point with density of states (8 atoms, 441 k-points, 2,448-point k-mesh for the density of states): 43 s on 4 vCPUs (AMD EPYC)."]}}